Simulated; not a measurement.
{"formula": "Pb2MgWO6", "space_group": "Fm-3m", "property": "surface energy and band edges", "of": {"face": "(2 1 0)", "termination": "O (out of MgWO4), with half a plane of Pb2O2 at 0.84 Å, MgWO3 (out of MgWO4) at 1.73 Å and Pb2O2 at 2.61 Å beneath it as cut"}, "method": {"name": "r²SCAN on a slab", "program": "dft"}, "notes": ["The cut isn't flat, but goes round some atoms.", "The cut breaks 33.8 Pb–O (2.82 Å) and 8.4 Mg–O (2.07 Å) bonds per nm², for the two new faces together.", "The slab is bare and stoichiometric. A learned potential (PET-OMat) chose its cut and starting positions, from which r²SCAN relaxed it, with its middle held.", "The values leave out spin–orbit coupling.", "The remaining notes are on the crystal's structure and ground state.", "A real form can lie above another if it is made at high pressure or temperature. DFT can also misrank two forms, as r²SCAN puts rutile above anatase, and hcp Co above bcc.", "The gap in r²SCAN is typically 20 to 30% too narrow, by our tests."], "caution": "Some of these results are doubtful; see the notes after them.", "structure": {"cell": {"a": 7.971}, "sites": [["Pb", "8c", 0.25, 0.25, 0.25], ["Mg", "4a", 0, 0, 0], ["W", "4b", 0.5, 0.5, 0.5], ["O", "24e", 0.2591, 0, 0]], "relaxed_in": "r²SCAN", "starting_structure": "a calculated one from the Materials Project", "slab": {"atoms": 90, "thickness_A": 16.0, "surface_cell": {"a": 7.97, "b": 9.76, "gamma": 114.1}}}, "values": {"surface_energy_J_per_m2": null, "ionisation_energy_eV": null, "electron_affinity_eV": null}, "ground_state": {"method": "r²SCAN", "program": "dft", "energy_above_hull_meV_per_atom": 16, "magnetic_order": "none"}, "notes_on_the_results": {"notes": ["More than 3.5 Å below the face, neighbouring atoms move 0.5 Å against each other as the slab relaxes, so it may no longer be a piece of this crystal. So its figures are unreliable, and none is given as a value.", "The remaining notes are on the crystal's structure and ground state.", "The crystal lies 16 meV per atom above another structure of this formula, a measured one (COD 1001662) in space group Pnma."], "on_the_method": {"known_error": "None applies, since it gives no value."}}, "run_times": {"this_property": ["The learned potential PET-OMat, first guess at the structure, which DFT may not use (10 atoms): 9 s on 4 vCPUs (AMD EPYC).", "The learned potential PET-OMat, screening and relaxations of candidate slabs, 3 runs (at most 128 atoms): from 93 s (1 face) to 7.5 min (8 faces) on 16 vCPUs (AMD EPYC), summing to 11 min.", "r²SCAN relaxation in a fixed cell (60 atoms, 6 k-points, cell with vacuum, 10 steps): 98 s on 16 vCPUs (Intel Xeon).", "r²SCAN relaxation in a fixed cell, 2 runs (9 k-points, cell with vacuum): 31 s (30 atoms, 5 steps) and 36 s (40 atoms, 7 steps) on 4 vCPUs.", "r²SCAN single point, 6 runs: from 5 s (10 atoms, 112 k-points) to 79 s (60 atoms, 9 k-points, cell with vacuum) on 4 vCPUs, summing to 2.9 min.", "r²SCAN relaxation in a fixed cell, 5 runs (cell with vacuum): from 10 s (50 atoms, 9 k-points, 7 steps) to 1.9 min (90 atoms, 6 k-points, 11 steps) on 16 vCPUs, summing to 5.5 min.", "r²SCAN single point, 6 runs (cell with vacuum): from 20 s (50 atoms, 16 k-points) to 57 s (90 atoms, 9 k-points) on 16 vCPUs (Intel Xeon), summing to 3.5 min.", "r²SCAN single point, 2 runs (cell with vacuum): 18 s (30 atoms, 9 k-points) and 47 s (40 atoms, 6 k-points) on 4 vCPUs (Intel Xeon).", "r²SCAN single point with band energies, 4 runs (cell with vacuum): from 24 s (60 atoms, 12 k-points, bands at 22 k-points) to 92 s (90 atoms, 9 k-points, bands at 17 k-points) on 16 vCPUs, summing to 4.0 min.", "r²SCAN single point with band energies (10 atoms, 4×4×4 k-mesh, bands at 1 k-point): 5 s on 4 vCPUs (Intel Xeon).", "HSE06 single point (10 atoms, 4×4×4 k-mesh): 8 s on 16 vCPUs (Intel Xeon).", "HSE06 single point, 3 runs (cell with vacuum): from 36 s (30 atoms, 9 k-points) to 2.3 min (60 atoms, 4 k-points) on 16 vCPUs (Intel Xeon), summing to 4.4 min.", "Together these used 8.4 vCPU-hours.", "These runs were for 4 cuts of its faces together."]}}